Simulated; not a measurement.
{"formula": "LaZnSbO", "space_group": "P4/nmm", "property": "point defect", "of": {"defect": "F on O's site"}, "method": {"name": "r²SCAN supercell at one k-point, searched from several starting structures in PBEsol, relaxed in VASP, given its energies by single points in our DFT code, corrected for its size, and set against HSE06's band edges", "program": "VASP 6.6.1 for the supercells' structures, with our DFT code for their energies, our DFT code for the band edges and the permittivity, and pydefect 0.10.1 for the correction", "known_error": "Twenty donors' levels were 0.15 eV from measured ones on average, but the seven deeper than 0.1 eV were 0.4 off and the worst 1.4; formation energies were 0.5 eV off for Schottky and Frenkel pairs, nearly all in halides, and a like calculation of neutral oxygen vacancies was 0.8 eV off. All those tests but the oxygen vacancies' had VASP's energies for the supercells, and not our DFT code's. The cells weren't relaxed again in our DFT code, which would usually change the energies only slightly."}, "notes": ["Charges from +1 to −1 were calculated, in a supercell of 48 atoms whose images lie 9.5 Å apart. There, at one mean-value k-point, away from Γ, VASP relaxed eight defect structures with PBEsol, and then, with r²SCAN, the best at each charge that the defect held. A relaxation stops, often at its first step in the second functional, once it is predicted to gain under 4 meV more in the first or 8 meV in the second, and that gain is counted. One that runs out of steps may have up to 50 meV left. The size correction (after Kumagai and Oba) uses a static permittivity of 24 to 26 by axis, from our DFT code's perturbation theory with r²SCAN. That functional gives this crystal a direct gap of only 0.20 eV, so the permittivity is a rough one, from a coarse k-mesh that avoids the points of high symmetry.", "Only the nearest neighbours are listed, so longer bonds may be left out.", "The remaining notes are on the crystal's structure and ground state.", "With spin–orbit coupling a gap in r²SCAN is usually too narrow, so it needn't be nearer the real one than the gap without."], "caution": "Some of these results are doubtful; see the notes after them.", "structure": {"origin_choice": 2, "cell": {"a": 4.228, "c": 9.602}, "sites": [["La", "2c", 0.25, 0.25, 0.3796], ["Zn", "2a", 0.75, 0.25, 0], ["Sb", "2c", 0.25, 0.25, 0.8226], ["O", "2b", 0.75, 0.25, 0.5]], "relaxed_in": "r²SCAN", "starting_structure": "a calculated one from the Materials Project"}, "values": {"host_band_gap_eV": 0.58, "stable_charges": [1, 0], "further_charges_may_be_stable": true, "transition_levels": [{"charges": "+1/0", "above_valence_band_eV": 0.58, "below_conduction_band_eV": 0.0, "kind": "shallow donor"}], "formation_energy_with_fermi_level_at_valence_band_top_eV": {"+1": -0.14, "0": 0.44}, "formation_energy_with_fermi_level_in_mid_gap_eV": 0.15, "growth_for_these_energies": {"favours_the_defect": "most", "chemical_potentials_from_elements_at_0_K_eV": {"F": -5.05, "O": -4.67}, "in_equilibrium_with": ["solid LaF₃ from the Materials Project", "solid LaSb from the Materials Project", "solid LaZn₁₃ from the Materials Project", "solid La₂ZnSb₄ from the Materials Project"]}}, "ground_state": {"method": "r²SCAN", "program": "our DFT code", "energy_above_hull_meV_per_atom": 0, "magnetic_order": "none"}, "notes_on_the_results": {"notes": ["Aligned by the mean electrostatic potential, HSE06's valence-band top lies 0.17 eV below r²SCAN's, and its conduction-band bottom 0.23 eV above r²SCAN's, whose gap is 0.19 eV with the supercell's settings. Spin–orbit coupling is left out, and may narrow that gap by up to a few tenths of an eV. Unless it is said below, a deep level stays put while those edges move, so its depth changes by that edge's shift.", "The formation energies and levels are from single points in our DFT code with r²SCAN, at the same k-point, on the structures that VASP relaxed: the perfect cell's and the defect's at a charge of +1. The elements' energies are our DFT code's too, as the chemical potentials are. The structures, the spins, the orbitals that decide which states count and the band masses are VASP's. So are r²SCAN's own gap and band edges above.", "The level (+1/0) is shallow: no deeper state of its electron was found by a search that began in PBEsol, and a hydrogen-like model with a calculated band mass of 0.19 free-electron masses binds it by under 0.01 eV.", "At a charge of +1, it has 4 La at 2.53 Å and 4 O at 2.93 to 2.97 Å, where O had 4 La at 2.41 Å and 4 O at 2.99 Å.", "At a charge of −1 the extra electrons spread widely from each of the search's usual starting structures that settled in PBEsol, whose conduction band lies too low. So three distorted starting structures were relaxed again at a k-point where that band lies 0.37 eV higher. None gave a settled structure with those electrons localised in the gap. A DX centre isn't ruled out.", "F₂ and O₂ are taken as no richer than at 1000 K and 1 bar, and all else is at 0 K. With the Fermi level less than 0.14 eV above the valence-band top its energy is below zero, so it would form until it had pushed the Fermi level back.", "The remaining notes are on the crystal's structure and ground state.", "In r²SCAN, a gap as narrow as this crystal's is often half the real one, or less."]}, "run_times": {"this_property": ["Our DFT code, r²SCAN single point (8 atoms, 64 k-points): 8 s on 4 vCPUs (Intel Xeon).", "Our DFT code, HSE06 single point (8 atoms, 147 k-points): 2.0 min on 16 vCPUs (Intel Xeon).", "Our DFT code, HSE06 single point with band energies, 5 runs (8 atoms, 147 k-points): from 2.5 min (bands at 5 k-points) to 4.9 min (bands at 9 k-points) on 16 vCPUs (Intel Xeon), summing to 19 min.", "Our DFT code, r²SCAN single point with band energies (8 atoms, 147 k-points, bands at 4 k-points): 11 s on 4 vCPUs (Intel Xeon).", "Our DFT code, r²SCAN DFPT permittivity and Born charges with their ground state (8 atoms, 75 k-points): 5.6 min on 4 vCPUs (Intel Xeon).", "Our DFT code, r²SCAN DFPT Γ-point phonons with their ground state (8 atoms, 75 k-points): 6.2 min on 16 vCPUs (Intel Xeon).", "pydefect, finite-size charge corrections, 7 runs: 2 s each on 4 vCPUs, summing to 14 s.", "Our DFT code, r²SCAN single point, 2 runs (48 atoms, 1 k-point): 21 s and 25 s (charged cell) on 4 vCPUs (Intel Xeon).", "Its runs, timed or not, include those on the perfect crystal, and any on an element, but not those behind its hull of competing phases."]}}